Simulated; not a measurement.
{"formula": "VMn2Ni9", "space_group": "P4/mmm", "property": "magnetocrystalline anisotropy and orbital moments", "method": {"name": "r²SCAN with spin–orbit coupling, in the projected form, by second variation, summed by tetrahedra", "program": "dft", "known_error": "On 20 ferromagnetic metals in our tests, given their measured structures and orders, it had the measured easy direction for 16 and the anisotropy constant within a factor of two for 10, but another order can reverse its sign. r²SCAN has no unique form for spins that can tilt. On 60 random magnets with small cells, in the DFT code but with smearing, older PAW data and coarser k-meshes, the spin–orbit part in its multicollinear form, which we trust less, differed from the projected form's by a median of 21%, and had the other sign for 6. In the projected form, second variation came within 10% of self-consistent runs for 56 of the 58 of those that had both."}, "notes": ["The anisotropy is for 0 K, and includes the dipolar energy. We haven't tested the orbital moments against measurements.", "The remaining notes are on the crystal's structure and ground state.", "r²SCAN can give a metal moments that are too large, or that the real one lacks, and can choose the wrong order."], "caution": "The crystal's structure or ground state is in some doubt; see the notes after the results.", "values": {"anisotropy_constant_MJ_per_m3": -0.54, "anisotropy_energy_meV_per_magnetic_atom": -0.075, "easy_plane_at_right_angles_to": "c", "direction_is_clear_of_the_k_point_error": true, "orbital_moments_μB": {"spins along c": {"Mn": 0.013, "Ni2": 0.039, "Ni3": 0.034, "Ni4": 0.025}, "spins along a": {"Mn": 0.013, "Ni2": 0.04, "Ni3": 0.038, "Ni4": 0.021}}}, "structure": {"cell": {"a": 3.537, "c": 10.643}, "sites": [["V", "1a", 0, 0, 0], ["Mn", "2g", 0, 0, 0.3345], ["Ni", "1c", 0.5, 0.5, 0], ["Ni", "2e", 0, 0.5, 0.5], ["Ni", "2h", 0.5, 0.5, 0.3302], ["Ni", "4i", 0, 0.5, 0.1616]], "relaxed_in": "r²SCAN", "starting_structure": "a calculated one from the Alexandria database"}, "ground_state": {"method": "r²SCAN", "program": "dft", "energy_above_hull_meV_per_atom": 9, "magnetic_order": "antiferromagnetic", "kind_of_order_is_decided_in_this_method": false}, "notes_on_the_results": {"notes": ["In the calculated order, spins are parallel out to 6.63 Å, and opposed in all of the Ni3–Ni3 pairs at 7.03 Å and in none of the Mn–Mn pairs at 7.07 Å. That leaves out the Ni atoms with smaller moments. An element's sites are numbered as they come in the structure. The real crystal's pattern can be another.", "Spin–orbit coupling is added to the collinear state by second variation. In r²SCAN the spin moments within atomic spheres are Mn ±3.64, Ni2 ±0.80, Ni3 ±0.74, Ni4 ±0.46 μB. The magnetic atoms are taken to be those of Mn, Ni2 and Ni3.", "The spins lie in the plane at right angles to c. Along c they cost 0.075 meV per magnetic atom more, so K = −0.54 MJ/m³, to within about 0.01 from the k-points and how they are summed.", "In meV per magnetic atom, the energy along a less that along c is made of +0.006 from spin–orbit coupling in second variation with smearing, −0.001 from removing the smearing and −0.080 from the dipolar fields between the atoms (without a sample's shape). Half the change in each element's spin–orbit energy is V −0.002, Mn +0.007, Ni +0.002. That splits what two elements cause together equally between them, and would add up to the first part if second order were exact.", "Orbital moments are means over a site's atoms, projected on orthogonalised (Löwdin) atomic orbitals, in second variation, and positive where parallel to the atom's spin.", "The dipolar part is summed over the spin density of the run without spin–orbit coupling. It leaves out each atom's field on itself, taking an atom to be all the points that lie nearest to it.", "In its projected form, r²SCAN sees the spin density only along the direction that is being tested, so a tilt of the spins away from that direction has no exchange field.", "The finest k-mesh has 1,296 points. The directions' energies are summed on it by tetrahedra, which have no smearing but converge more slowly with the k-mesh. The density, the spin and orbital moments and the elements' shares have a Gaussian smearing of 0.1 eV. The PAW data and the cutoff, of 528 eV, are the defaults of the DFT code.", "The remaining notes are on the crystal's structure and ground state.", "The magnetic order is undecided, since the lowest states are too close to rank with confidence."]}, "run_times": {"this_property": ["r²SCAN single point (24 atoms, 162 k-points, spin-polarised): 48 s on 8 vCPUs (Intel Xeon).", "NumPy and SciPy, dipolar sum over the spin density: 11 s on 8 vCPUs (Intel Xeon).", "r²SCAN single point with force-theorem magnetic anisotropy, continued from the converged state, 2 runs (24 atoms, 162 k-points, spin-polarised): 2.6 min and 8.0 min (1,296-point k-mesh for the non-self-consistent bands) on 8 vCPUs (Intel Xeon).", "Together these used 93 vCPU-minutes."]}}